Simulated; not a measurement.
{"formula": "CuGaSe2", "space_group": "I-42d", "property": "the elastic constants, and the bulk, shear and Young's moduli", "method": {"name": "small strains, starting from the crystal as relaxed in LAK", "program": "VASP 6.6.1", "run_in": "LAK", "as_run": ["VASP strained the relaxed crystal, in LAK."], "in_general": "The cell is strained slightly along each independent direction, its atoms are relaxed, and the elastic constants are read from the stresses, in the ground state's own method and magnetic order. The moduli are Hill's means for a dense polycrystal at 0 K. They say how a perfect crystal gives at first, and nothing of when it yields or breaks. Our DFT code, VASP or ABINIT gives the forces and stresses, and our own scripts fit the constants to them. Outside our DFT code they also relax the atoms, and they correct VASP's stress for its cutoff."}, "notes": ["VASP strained the relaxed crystal, in LAK."], "structure": {"cell": {"a": 5.717, "c": 11.252}, "sites": [["Cu", "4a", 0, 0, 0], ["Ga", "4b", 0, 0, 0.5], ["Se", "8d", 0.2502, 0.25, 0.125]], "relaxed_in": "LAK", "starting_structure": "a measured one from the Crystallography Open Database"}, "values": {"bulk_modulus_in_GPa": 64, "shear_modulus_in_GPa": 34, "Young's_modulus_in_GPa": 86}, "notes_on_the_results": {"notes": ["Elastic constants in GPa (atoms relaxed under strains of about 1%, x along a and y in the plane of a and b): C₁₁ = 92.8, C₁₂ = 48.1, C₁₃ = 51.0, C₃₃ = 91.3, C₄₄ = 46.4, C₆₆ = 46.2.", "A polycrystal, by Hill's mean: bulk modulus 64.1 GPa, shear modulus 33.8 GPa, Young's modulus 86.2 GPa, Poisson's ratio 0.28."]}, "run_times": {"this_calculation": ["The learned potential PET-OMat, finite-difference Hessian to precondition DFT's relaxation, 4 runs (8 atoms): 12 to 13 s each on 4 vCPUs (AMD EPYC), summing to 49 s.", "VASP, LAK relaxation in a fixed cell for the elastic constants, 4 runs (8 atoms, 288 k-points): from 6.2 min (4 steps) to 13 min (8 steps) on 16 vCPUs, summing to 41 min.", "Together these used 11 vCPU-hours."]}}